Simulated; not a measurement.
{"formula": "CsH", "space_group": "Cmcm", "property": "spin–orbit splittings at the band edges", "method": {"name": "r²SCAN with spin–orbit coupling", "program": "dft", "known_error": "In our tests on 11 semiconductors with no atom heavier than tellurium, r²SCAN's split-off energies were typically 5% under the measured ones (in Carrier and Wei, arXiv:cond-mat/0403409), while its gaps are usually too narrow, and its spin splittings have had only one test against measurement (Sakano et al., arXiv:1205.3005)."}, "notes": ["The bands, and so the gap, were made self-consistent with spin–orbit coupling, with no atom moved.", "The crystal has an inversion, which with time reversal keeps every level twofold, so no band's spins are split.", "Coordinates of k are in the reciprocal axes of the conventional cell.", "The remaining notes are on the crystal's structure and ground state.", "The gap in r²SCAN+rVV10 is typically 20 to 30% too narrow, by our tests."], "caution": "The crystal's structure or ground state is in some doubt; see the notes after the results.", "structure": {"cell": {"a": 3.911, "b": 11.507, "c": 5.014}, "sites": [["Cs", "4c", 0, 0.1208, 0.25], ["H", "4c", 0, 0.3891, 0.25]], "relaxed_in": "r²SCAN+rVV10", "starting_structure": "a calculated one from the Materials Cloud three-dimensional crystals database, as copied in the data set Massive Atomic Diversity"}, "values": {"r²SCAN_gap_without_the_coupling_eV": 2.92, "r²SCAN_gap_with_the_coupling_eV": 2.92, "valence_top_at": "near k = (0, 1, 0.44)", "conduction_bottom_at": "near k = (0.44, 0, 0)", "valence_spin_splitting_meV": 0, "valence_spin_splitting_coefficient_α_eV_Å": 0, "conduction_spin_splitting_meV": 0, "conduction_spin_splitting_coefficient_α_eV_Å": 0}, "measured": ["Measured on CsH (Fm-3m): band gap 4.4 eV (at zero pressure)."], "ground_state": {"method": "r²SCAN+rVV10", "program": "dft", "energy_above_hull_meV_per_atom": 16, "magnetic_order": "none"}, "notes_on_the_results": {"notes": ["Without the coupling, neither edge is a threefold level that lies clear of the other bands, so no split-off energy is given.", "The remaining notes are on the crystal's structure and ground state.", "The crystal lies 16 meV per atom above another structure of this formula, one from the Materials Project in space group Pm-3m.", "Another structure of this formula, a measured one (COD 9008622) in space group Fm-3m, lies 9 meV per atom below the crystal."]}, "run_times": {"this_property": ["r²SCAN single point, 2 runs (4 atoms): 5 s (72 k-points) and 8 s (320 k-points) on 4 vCPUs (AMD EPYC).", "r²SCAN single point with band energies, 3 runs (4 atoms, 72 k-points): from 5 s (bands at 116 k-points) to 6 s (bands at 18 k-points) on 4 vCPUs (AMD EPYC), summing to 17 s.", "r²SCAN+SOC single point with band energies (4 atoms, 72 k-points, with a search for the band edges over many further k-points): 6 s on 16 vCPUs (AMD EPYC).", "Together these used 3.6 vCPU-minutes."]}}